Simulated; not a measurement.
{"formula": "Cu3NbS4", "space_group": "P-43m", "property": "the gap and the moments in a hybrid functional", "method": {"name": "a hybrid functional, starting from the crystal as relaxed in r²SCAN", "program": "dft", "settings": {"hybrid": "PBE0"}, "run_in": "PBE0", "as_run": ["The DFT code calculated the crystal as relaxed in r²SCAN, with no atom moved, in PBE0, which has 25% exact exchange at every range, with the rest of exchange and correlation from PBE."], "in_general": "Bands and any moments are made self-consistent in the hybrid from the ground state's magnetic order, with atoms held and without spin–orbit coupling. The less a crystal screens, the more exact exchange it needs. In our tests against 125 nonmagnetic solids' measured gaps, HSE06 was mostly nearer where PBE0 gave under 5 eV, which averaged 0.5 too wide. PBE0 was nearer above. Beyond 6.5 eV both fell short. The DFT code gives the levels and the moments, and our own scripts find the band edges among them."}, "notes": ["The DFT code calculated the crystal as relaxed in r²SCAN, with no atom moved, in PBE0, which has 25% exact exchange at every range, with the rest of exchange and correlation from PBE."], "values": {"band_gap_by_PBE0_in_eV": 3.35}, "structure": {"cell": {"a": 5.485}, "sites": [["Cu", "3c", 0, 0.5, 0.5], ["Nb", "1b", 0.5, 0.5, 0.5], ["S", "4e", 0.2568, 0.2568, 0.2568]], "relaxed_in": "r²SCAN", "starting_structure": "a measured one from the Crystallography Open Database"}, "notes_on_the_results": {"notes": ["Band gap (PBE0): 3.35 eV, indirect, from R to X. The least direct gap is 3.84 eV, at a point near k = (0.5, 0.5, 0.3). r²SCAN's own gap is 1.83 eV, and its least direct gap is 2.26 eV. Here k is in the reciprocal axes of the conventional cell."]}, "run_times": {"this_calculation": ["PBE0 single point with band energies (8 atoms, 54 k-points, bands at 6 k-points): 15 s on 16 vCPUs (AMD EPYC)."]}}